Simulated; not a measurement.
{"formula": "Sr3Fe2RhO9", "space_group": "P4/mmm", "property": "orbital make-up of the electronic states", "method": {"name": "r²SCAN+U (U = 2.5 eV on Fe), with Löwdin's projections of the states", "program": "our DFT code", "known_error": "In our tests on eleven compounds of Cr to Ni, VASP's U, which acts on other orbitals than our DFT code's, gave the d states 1 to 9 points more of the valence edge, in one made the lowest empty state another band's, and moved the d states' centre up by up to 0.4 eV and the anion's p down by up to 0.6 in the five where those were compared, while another choice of orbitals often changes a share by 10 to 60% of itself."}, "notes": ["Our DFT code projects the states on free atoms' orbitals, made orthogonal by Löwdin's method, and our own script averages over energy, so counts and shares are approximate.", "A shell's centre is the mean energy of the middle 80% of its filled states, over all its element's atoms, and its marks are the means around their 10% and 90% points. Its count includes its share of the bonds, so a formally empty shell has one too.", "What a shell has below the lowest energy that is counted, as in the 2s bands of N, O and F, is left out, so its count can be short.", "Energies are from the Fermi level, and states are counted down to −12 eV. A shell may have gaps between its marks, so its centre is a mean and needn't be a level. Weight in a distant band can pull a mark far out, and the centre too.", "The U lowers the filled states of the shell that it acts on and raises the empty ones, so these figures depend on its size.", "Densities of states are of both spins, and are converged to about 5%, except beside narrow peaks and in dips. Those at the Fermi level are averaged over about 0.1 eV, so beside a steep edge they take in its tail.", "The rest of the states lies in shells that aren't named, such as most elements' outer s, or in no orbital, as between the atoms. Most metals' empty p shells aren't projected on, so their neighbours' counts and shares take in part of that weight.", "The empty d shell of Sr is projected on for the shares, and not for the counts.", "The d shell of Sr is wide enough to take in part of the neighbours' states, so its weight at the Fermi level can be too high.", "The remaining notes are on the crystal's structure and ground state.", "r²SCAN+U can choose the wrong magnetic order, or give one to a crystal that really has none."], "caution": "The crystal's structure or ground state is in some doubt; see the notes after the results.", "structure": {"cell": {"a": 3.871, "c": 11.756}, "sites": [["Sr", "1a", 0, 0, 0], ["Sr", "2g", 0, 0, 0.3231], ["Fe", "2h", 0.5, 0.5, 0.1638], ["Rh", "1d", 0.5, 0.5, 0.5], ["O", "1c", 0.5, 0.5, 0], ["O", "2e", 0, 0.5, 0.5], ["O", "2h", 0.5, 0.5, 0.3311], ["O", "4i", 0, 0.5, 0.165]], "relaxed_in": "r²SCAN+U (U = 2.5 eV on Fe)", "starting_structure": "a calculated one, made by putting other elements into a structure from the Materials Project or the Crystallography Open Database and relaxing it with the learned potential PET-OMat"}, "values": {"filled_shells": {"Fe 3d": {"electrons_per_atom": 5.6, "centre_eV": -6.13, "lower_mark_eV": -7.5, "upper_mark_eV": -2.4}, "Rh 4d": {"electrons_per_atom": 6.8, "centre_eV": -4.31, "lower_mark_eV": -7.2, "upper_mark_eV": -0.6}, "O 2p": {"electrons_per_atom": 5.1, "centre_eV": -2.97, "lower_mark_eV": -6.2, "upper_mark_eV": -1.0}}, "states_at_the_fermi_level_per_eV_per_atom": 0.19, "mean_states_per_eV_per_atom_in_ranges_from_the_fermi_level": {"−1.5 to 0 eV": 0.55, "−0.3 to 0 eV": 0.19, "0 to 0.3 eV": 0.21, "0 to 1.5 eV": 0.2}, "shares_at_the_fermi_level_percent": {"O 2p": 55, "Rh 4d": 31, "Fe 3d": 8, "Sr 4d": 2, "the rest": 4}, "states_at_the_fermi_level_per_eV_per_atom_of_its_element": {"Sr 4d": 0.015, "Fe 3d": 0.12, "Rh 4d": 0.88, "O 2p": 0.17}}, "ground_state": {"method": "r²SCAN+U", "program": "our DFT code", "energy_above_hull_meV_per_atom": 26, "magnetic_order": "ferromagnetic"}, "notes_on_the_results": {"notes": ["Within 1.5 eV of the Fermi level the density of states, per eV and atom and averaged over about 0.1 eV, is highest (0.94) at the lower end of that range. Within 1.5 eV of the Fermi level it is lowest (0.12) at +0.90 eV.", "The remaining notes are on the crystal's structure and ground state.", "Another structure of this formula, one from Alexandria in space group P-3m1, lies 13 meV per atom below the crystal.", "The Fe and Rh ions lie on a symmetry axis and, by a rough count from the net moment, may have their d level partly filled, and no run started from a Jahn–Teller distortion that alternates from ion to ion. So r²SCAN+U could have missed a gap that needs such a distortion, or an order of the orbitals or charges.", "The electrons with a U may settle in several states, and this is the lowest that a search found in this cell.", "The crystal comes out as a metal with its U, which suits insulators: a U favours moments, and an order of charges or orbitals that would open a gap can be missed.", "The ground state leaves out spin–orbit coupling, which is strong on Rh, and can change or remove the moments, and with them the order and any gap."]}, "run_times": {"this_property": ["Our DFT code, r²SCAN+U single point with density of states, 2 runs (15 atoms, 243 k-points, 1,734-point k-mesh for the density of states, spin-polarised): 61 to 66 s each on 16 vCPUs (Intel Xeon).", "Of these, the runs added for the analysis of the shells (methods run: r²SCAN+U) used 16 vCPU-minutes.", "Of these, the runs added for the analysis of the Fermi level (methods run: r²SCAN+U) used 18 vCPU-minutes.", "A calculation may also rest on runs that weren't added for it."]}}